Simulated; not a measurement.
{"material": "amorphous SiO₂/largely crystalline HfO₂ with an oxide layer of 50% Sc and 50% Zr", "family": "dipole layers between amorphous silica and largely crystalline hafnia", "design": {"dopant": "Sc", "codopant": "Zr", "share": 50}, "added_cations_1e14_per_cm2": {"Sc": 3.63, "Zr": 3.63}, "method": "Learned potentials made this structure. NEP89 quenched the two films, and PET-MAD relaxed them, and then, with every mass set to 25 u, melted the middle of the stack at 5000 K, held it at 3200 K for 4.5 ps, cooled it to 1400 K in 9 ps and then to 100 K, and relaxed it. r²SCAN at 500 eV (PAW, Γ point, dipole correction) then relaxed it for up to 12 steps, towards 0.12 eV/Å. Atoms tagged 0 stayed where the potentials put them, and those tagged 2 moved as one body. The undoped stacks' and crystalline oxides' values were calculated beforehand in the DFT code, with the same PAW files. A threshold shift is the vacuum step of a blank, which is the same stack with a layer of HfO₂, less this stack's.", "check_against_measurements": "This method missed its check: for six elements, differences between mean shifts were 0.32 V off, where 0.25 was allowed and predicting no change gives 0.44. That supports a large change's direction, and not its size. The other quantities are unchecked. Measured with Sc alone, in other stacks: −0.05 V for a whole film of its oxide, with fixed charge taken out (Adachi et al., ECS Transactions 11(4), 157, 2007). No measured shift was compared for Zr.", "limits": "There is no silicon channel, gate metal or fixed charge, and the layer was put at the interface by hand. The potentials have no explicit long-range electrostatics. PET-MAD's energies favour large dipoles more than r²SCAN's do, so it probably exaggerates differences between layers. The slab's free faces can set its gap. The melt's height is fixed by an assumed volume for each oxide, which the added thickness mostly repeats.", "note": "This is one small glass. Its step scatters from glass to glass by 0.6 to 1.2 V, depending on the layer, so only the mean of many is a prediction. A state's shares are as the DFT code divides it among the atoms, and another division would give other shares.", "zero_of_the_shifts": "The blank only adds HfO₂ to HfO₂, which should shift nothing, yet its vacuum step lies 0.26 ± 0.05 V from that of the stack with no layer, for an unknown cause. So the zero of these shifts is unsure by about that much, and those from the blank were mostly more negative than the measured ones. This layer's mean shift is negative from the blank and positive from the stack with no layer, so the calculation doesn't show which way it moves a threshold.", "threshold_shift_of_all_cells_V": {"mean": -0.01, "standard_error": 0.059, "cells": 127, "mean_from_the_stack_with_no_layer": 0.251}, "r2SCAN": {"vacuum_step_hafnia_less_silica_eV": -1.316, "slab_gap_eV": 4.235, "highest_filled_state_shares": {"O": 0.96, "Si": 0.01, "Hf": 0.01, "Zr": 0.01, "Sc": 0.01}, "lowest_empty_state_shares": {"O": 0.39, "Si": 0.0, "Hf": 0.6, "Zr": 0.01, "Sc": 0.01}, "threshold_shift_V": -0.311, "largest_force_left_eV_per_angstrom": 0.064, "dopants": {"Sc": {"effective_coordination_number": 4.92, "oxygen_bond_angstrom": 2.067, "share_of_its_oxygens_on_Si": 0.62, "share_of_its_oxygens_on_Hf": 0.38}, "Zr": {"effective_coordination_number": 5.36, "oxygen_bond_angstrom": 2.096, "share_of_its_oxygens_on_Si": 0.33, "share_of_its_oxygens_on_Hf": 0.5}}, "Si_O_Si_bridges": 41, "oxygens_on_one_Si": 14, "O_O_bonds": 0}, "structure_from_the_learned_potentials": {"cell_angstrom": [10.5, 10.5, 29.0], "elements": "O O O Si O Si Si Si O O O O O O Si O Si Si O O O O O O Si O Si O O Si Si Si O Si O O O Si Si O O O O O O O O Si O O O Si O Si O O O O O O Si O Si O Si O Si O Si O Si O O O O O O O Hf O O O O O O Hf Hf Hf O Hf O Hf O O Hf O O O O O O O O O O Hf O O Hf O O O O Hf O Hf Hf O O O O Hf O Hf O O Hf O O O Hf Hf O O Hf Hf Hf Hf O Hf Hf O O Hf Zr O O Sc Zr O Sc O O O O O Zr Sc O O O Zr Sc O O O", "tags": "1010001111111110011110001100010101011111001110111010111000000010011100001121121121221222111112221212112112221122111122222121122111112122222122211111111111111111111111", "positions_angstrom": [[3.48, 0.392, 11.156], [4.009, 0.845, 5.791], [1.981, 5.287, 10.463], [4.506, 9.771, 5.906], [3.148, 3.468, 6.259], [2.521, 4.906, 6.855], [3.46, 5.002, 9.8], [8.344, 3.077, 9.051], [5.661, 0.096, 12.597], [9.994, 6.29, 11.138], [8.931, 1.516, 12.719], [7.001, 0.363, 14.894], [1.8, 7.22, 12.15], [8.714, 7.907, 12.812], [5.571, 0.591, 14.133], [4.399, 2.02, 8.151], [7.486, 9.611, 6.098], [5.282, 2.651, 9.364], [5.149, 2.111, 14.354], [5.737, 1.629, 10.504], [5.214, 7.9, 11.831], [7.993, 0.663, 5.956], [10.472, 0.589, 6.341], [8.596, 8.468, 5.683], [5.078, 0.255, 11.069], [7.311, 6.75, 10.793], [9.773, 7.464, 6.239], [3.448, 8.718, 5.195], [9.188, 4.302, 8.369], [3.316, 9.195, 15.294], [3.411, 1.947, 6.854], [8.739, 7.362, 11.264], [0.634, 7.739, 5.35], [9.614, 2.732, 11.924], [2.069, 1.305, 7.512], [1.007, 9.863, 12.678], [2.632, 2.262, 13.794], [9.291, 8.197, 14.312], [1.062, 6.578, 10.827], [9.543, 4.038, 12.978], [2.666, 6.396, 6.147], [0.243, 10.16, 8.736], [9.175, 8.552, 10.215], [4.181, 3.608, 10.115], [0.629, 2.372, 11.52], [9.349, 5.873, 6.166], [5.69, 9.714, 9.92], [1.453, 8.45, 13.218], [1.167, 7.798, 9.771], [8.902, 1.745, 8.235], [6.713, 3.289, 8.848], [9.834, 4.478, 6.88], [4.421, 6.078, 10.532], [9.017, 4.386, 14.458], [8.714, 3.072, 10.605], [1.863, 9.152, 7.035], [10.144, 7.732, 7.816], [6.03, 9.548, 5.325], [9.42, 3.087, 6.075], [0.948, 4.583, 7.029], [9.185, 1.55, 6.634], [3.348, 5.159, 8.212], [5.721, 7.137, 10.505], [7.209, 9.273, 7.66], [2.166, 7.961, 5.921], [8.855, 1.119, 16.912], [10.402, 8.618, 9.142], [7.817, 5.446, 14.536], [1.078, 0.036, 7.397], [4.611, 9.432, 7.504], [5.838, 8.989, 8.458], [5.655, 7.423, 8.847], [3.054, 7.479, 19.651], [8.636, 9.179, 17.971], [1.74, 4.208, 23.752], [3.288, 7.895, 16.249], [0.205, 2.008, 15.343], [4.179, 0.698, 23.802], [9.912, 0.389, 18.449], [3.115, 5.82, 17.673], [1.776, 2.461, 21.796], [8.527, 3.365, 18.539], [1.739, 0.708, 23.749], [6.992, 7.702, 23.753], [8.387, 0.67, 19.734], [5.617, 4.202, 22.279], [0.369, 4.204, 22.277], [8.285, 5.951, 23.377], [0.667, 4.168, 20.162], [7.142, 2.49, 19.644], [2.839, 5.683, 14.283], [1.871, 5.774, 19.506], [2.978, 8.506, 13.827], [4.182, 4.2, 23.803], [5.617, 0.7, 22.28], [9.43, 0.703, 23.805], [3.074, 0.816, 19.833], [1.778, 9.452, 21.795], [8.364, 7.693, 20.003], [9.433, 4.202, 23.803], [0.654, 9.262, 18.275], [0.579, 7.555, 20.163], [9.748, 2.455, 21.987], [4.725, 9.99, 15.072], [0.643, 2.104, 17.977], [8.283, 9.45, 23.378], [9.753, 9.456, 21.989], [4.5, 2.45, 21.99], [7.22, 9.468, 19.666], [2.695, 3.863, 16.085], [7.027, 5.953, 21.794], [9.751, 5.953, 21.984], [5.61, 5.744, 18.146], [4.241, 3.976, 17.564], [5.811, 7.788, 19.874], [9.61, 3.065, 16.889], [8.282, 2.452, 23.38], [4.502, 9.449, 21.987], [7.028, 9.447, 21.796], [6.992, 4.204, 23.75], [1.741, 7.701, 23.746], [4.613, 0.741, 18.487], [1.778, 5.949, 21.791], [9.818, 7.54, 18.573], [0.612, 6.122, 17.935], [4.502, 5.95, 21.987], [0.366, 0.706, 22.28], [5.862, 0.672, 20.172], [0.588, 0.66, 20.159], [3.696, 9.44, 18.31], [2.132, 9.368, 19.684], [1.768, 2.45, 19.695], [9.433, 7.701, 23.799], [9.224, 9.704, 14.882], [0.369, 7.702, 22.275], [5.62, 7.7, 22.28], [3.033, 5.95, 23.375], [3.032, 2.452, 23.378], [4.182, 7.7, 23.803], [6.988, 6.102, 19.629], [3.033, 9.449, 23.377], [7.025, 2.451, 21.797], [6.989, 0.701, 23.75], [4.319, 7.476, 17.97], [6.941, 6.032, 16.26], [8.357, 7.621, 15.548], [0.387, 7.75, 14.293], [1.799, 5.715, 15.928], [4.16, 3.93, 14.262], [6.033, 7.814, 16.555], [3.904, 6.658, 12.711], [3.47, 1.929, 17.329], [10.225, 4.74, 15.587], [6.268, 10.083, 17.906], [3.1, 3.952, 19.336], [8.348, 3.098, 15.262], [7.396, 9.421, 16.284], [1.944, 1.108, 12.183], [2.21, 10.302, 15.64], [5.686, 2.573, 18.274], [5.317, 4.64, 15.886], [2.1, 1.807, 15.658], [8.942, 1.171, 14.584], [4.927, 5.01, 12.916], [8.201, 6.185, 17.926], [6.312, 4.256, 20.229]]}, "structure_after_r2SCAN": {"cell_angstrom": [10.5, 10.5, 29.0], "elements": "O O O Si O Si Si Si O O O O O O Si O Si Si O O O O O O Si O Si O O Si Si Si O Si O O O Si Si O O O O O O O O Si O O O Si O Si O O O O O O Si O Si O Si O Si O Si O Si O O O O O O O Hf O O O O O O Hf Hf Hf O Hf O Hf O O Hf O O O O O O O O O O Hf O O Hf O O O O Hf O Hf Hf O O O O Hf O Hf O O Hf O O O Hf Hf O O Hf Hf Hf Hf O Hf Hf O O Hf Zr O O Sc Zr O Sc O O O O O Zr Sc O O O Zr Sc O O O", "tags": "1010001111111110011110001100010101011111001110111010111000000010011100001121121121221222111112221212112112221122111122222121122111112122222122211111111111111111111111", "positions_angstrom": [[3.552, 0.202, 10.988], [4.009, 0.845, 5.791], [2.0, 5.16, 10.375], [4.506, 9.771, 5.906], [3.148, 3.468, 6.259], [2.521, 4.906, 6.855], [3.49, 4.92, 9.769], [8.353, 3.067, 9.045], [5.643, 0.038, 12.598], [10.082, 6.159, 10.995], [9.166, 1.267, 12.564], [7.177, 0.151, 14.779], [1.97, 7.037, 12.017], [8.815, 7.69, 12.678], [5.661, 0.228, 14.2], [4.399, 2.02, 8.151], [7.486, 9.611, 6.098], [5.304, 2.606, 9.365], [4.865, 1.5, 14.777], [5.756, 1.599, 10.523], [5.409, 7.707, 11.835], [7.993, 0.663, 5.956], [10.472, 0.589, 6.341], [8.596, 8.468, 5.683], [5.142, 0.186, 11.039], [7.41, 6.579, 10.624], [9.773, 7.464, 6.239], [3.448, 8.718, 5.195], [9.188, 4.302, 8.369], [3.626, 8.701, 15.222], [3.411, 1.947, 6.854], [8.819, 7.206, 11.126], [0.634, 7.739, 5.35], [9.804, 2.473, 11.711], [2.069, 1.305, 7.512], [1.229, 9.663, 12.639], [2.8, 2.066, 13.475], [9.495, 7.889, 14.129], [1.141, 6.487, 10.718], [10.03, 3.708, 12.796], [2.666, 6.396, 6.147], [0.243, 10.16, 8.736], [9.228, 8.483, 10.189], [4.185, 3.532, 10.116], [0.721, 2.068, 11.083], [9.349, 5.873, 6.166], [5.815, 9.678, 9.929], [1.672, 8.231, 13.112], [1.229, 7.766, 9.725], [8.902, 1.745, 8.235], [6.72, 3.268, 8.856], [9.834, 4.478, 6.88], [4.484, 5.987, 10.472], [9.479, 4.059, 14.256], [8.735, 2.987, 10.592], [1.863, 9.152, 7.035], [10.144, 7.732, 7.816], [6.03, 9.548, 5.325], [9.42, 3.087, 6.075], [0.948, 4.583, 7.029], [9.185, 1.55, 6.634], [3.348, 5.159, 8.212], [5.824, 7.014, 10.446], [7.209, 9.273, 7.66], [2.166, 7.961, 5.921], [9.161, 0.848, 16.736], [10.45, 8.603, 9.13], [8.266, 5.103, 14.212], [1.078, 0.036, 7.397], [4.611, 9.432, 7.504], [5.838, 8.989, 8.458], [5.655, 7.423, 8.847], [3.477, 6.959, 19.397], [8.972, 8.692, 17.607], [2.196, 3.61, 23.39], [3.51, 7.327, 16.06], [0.559, 1.566, 15.108], [4.635, 0.1, 23.44], [10.301, -0.114, 18.083], [3.539, 5.287, 17.457], [2.232, 1.863, 21.434], [8.92, 3.03, 18.392], [2.195, 0.109, 23.387], [7.448, 7.104, 23.391], [8.815, 0.118, 19.412], [6.073, 3.604, 21.917], [0.825, 3.606, 21.915], [8.741, 5.353, 23.015], [1.138, 3.575, 19.797], [7.56, 1.921, 19.291], [3.072, 5.267, 14.064], [2.297, 5.219, 19.241], [3.194, 8.178, 13.718], [4.638, 3.602, 23.441], [6.073, 0.102, 21.918], [9.886, 0.105, 23.443], [3.533, 0.179, 19.668], [2.234, 8.854, 21.433], [8.803, 7.111, 19.636], [9.889, 3.604, 23.441], [1.011, 8.711, 17.886], [0.994, 7.025, 19.8], [10.204, 1.857, 21.625], [5.145, 9.325, 14.998], [1.001, 1.638, 17.69], [8.739, 8.852, 23.016], [10.209, 8.858, 21.627], [4.956, 1.852, 21.628], [7.652, 8.893, 19.321], [3.062, 3.412, 15.896], [7.483, 5.355, 21.432], [10.207, 5.355, 21.622], [6.03, 5.148, 17.841], [4.667, 3.45, 17.326], [6.262, 7.184, 19.501], [10.012, 2.72, 16.738], [8.738, 1.854, 23.018], [4.958, 8.851, 21.625], [7.484, 8.849, 21.434], [7.448, 3.606, 23.388], [2.197, 7.103, 23.384], [4.961, 0.2, 18.255], [2.234, 5.351, 21.429], [10.208, 7.03, 18.196], [1.01, 5.571, 17.643], [4.958, 5.352, 21.625], [0.822, 0.108, 21.918], [6.29, 0.098, 19.834], [1.04, 0.071, 19.758], [4.058, 8.91, 17.963], [2.492, 8.811, 19.338], [2.316, 1.878, 19.289], [9.889, 7.102, 23.437], [9.348, 9.383, 14.712], [0.825, 7.104, 21.913], [6.076, 7.102, 21.918], [3.489, 5.352, 23.013], [3.488, 1.854, 23.016], [4.638, 7.102, 23.441], [7.454, 5.462, 19.258], [3.489, 8.851, 23.015], [7.481, 1.853, 21.435], [7.445, 0.103, 23.388], [4.729, 6.927, 17.751], [7.275, 5.521, 15.915], [8.598, 7.228, 15.322], [0.588, 7.499, 14.13], [2.164, 5.304, 15.815], [4.313, 3.597, 14.006], [6.3, 7.255, 16.282], [4.106, 6.377, 12.608], [3.604, 1.52, 17.435], [10.677, 4.37, 15.376], [6.595, 9.521, 17.644], [3.605, 3.494, 19.151], [8.742, 2.833, 15.108], [7.543, 8.96, 15.972], [2.016, 0.923, 11.959], [2.662, 9.929, 15.566], [6.092, 1.969, 17.896], [5.639, 4.166, 15.562], [2.476, 1.434, 15.422], [9.184, 0.874, 14.434], [5.171, 4.722, 12.731], [8.602, 5.643, 17.523], [6.666, 3.651, 19.877]]}, "run_times": ["melt and quench of 2 cells with the learned potential PET-MAD, 64 runs (166 atoms): 2,042 to 5,586 s each on 4 vCPUs (AMD EPYC, Intel Xeon).", "r²SCAN relaxation, 128 runs (166 atoms): 121 to 901 s each on 16 vCPUs (AMD EPYC, Intel Xeon).", "HSE06 single point, 4 runs (166 atoms): 577 to 1,641 s each on 16 vCPUs (AMD EPYC, Intel Xeon)."]}